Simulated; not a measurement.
{"what": "The least recoil energy that knocks Si(CH₃)₃ off a surface, as in sputtering and in the ion step of plasma atomic layer etching", "surface": "α-cristobalite SiO₂(101) with 2.4 OSiMe₃ and 2.4 OH per nm²", "kick": "It's given to the group Si(CH₃)₃, led by its Si, along the outward normal. All its atoms get the same velocity, whereas a real collision usually hits one. Of a recoil of the Si alone, only 38% would be the motion of the group as a whole, so its threshold could be quite different.", "series": "Other records change the material, its ending, the modifier, its coverage, the kicked atoms or the angle.", "method": "Born–Oppenheimer molecular dynamics in plane-wave PAW DFT, with r²SCAN in VASP, a cutoff of 400 eV and no dipole correction. It has Γ alone, Gaussian smearing of 0.08 eV, whose free energy it follows, and the PAW files C, H, O and Si.", "search": "The kicked atoms are given one common velocity, and the rest start still, at 0 K. Velocity Verlet moves them on VASP's forces, with no thermostat and a time step that keeps each move under about 0.1 Å. As bonds stretch, the electrons are solved again from spin-polarised starts, and a lower state is taken. A trial near the threshold then goes back to about where that state became the lower. The energy that it still gains is added to the outward motion of the kicked atoms and their ligands. A trial ends once the leading atom has turned back, or has come clear, with whatever it carries, by 2.5 Å more than the covalent radii's sum and at least 4 Å, or by 0.8 Å less once it's over the whole slab and pulled by under 0.2 eV/Å. One that does neither in 1.6 ps or 700 steps, or that nears the slab's next image, counts as not leaving. One that is clear counts as leaving if it has energy to spare. That is its kinetic energy along the normal, less the binding that remains and the numerical drift of the total energy, of which a hot molecule, or one with atoms that weren't kicked, is charged only its rise's share. The binding comes from the slab and the fragment calculated apart, each neutral and as it stands. Kicks are tried until one that takes it off and one that doesn't lie within 6%. That assumes that a stronger kick never does less, which can fail where the atom runs into others or can take them with it. Where that seemed likely, a weaker kick was tried too.", "limits": "This is one site and one direction, and counts only the first flight. What leaves is taken to be neutral, and the electrons stay in their lowest state that was found. Their total spin is free to change, which a real flight may be too quick for, and would then cost more. There are no vibrations, which would spread the threshold, and no spin–orbit coupling, which would lower it for a heavy open-shell atom. It isn't the ion energy at which sputtering begins, since an ion passes on only part of its energy, and that has to be turned outwards.", "check_against_measurements": "Three thresholds in r²SCAN were checked against electron-beam damage. A threshold's largest part is the energy to free an atom, which was checked by 24 elements' cohesive energies, without zero-point or spin–orbit terms. In r²SCAN those are a mean of 0.36 eV (6%) off, and the differences between elements 0.51 eV (25%), of which 94% have the right sign. The three thresholds meet the marks that were set beforehand, and those differences miss theirs, of 20%. Neither check has a surface of this sort, so it's unchecked.", "slab": "C₁₂H₄₈O₆₄Si₃₆, over 163 Å². The slab was cut from the bulk crystal, with two sheets of tetrahedra. Its lowest layers are held at the bulk's places, and their cut bonds are capped with H. Its top was annealed with the learned potential PET-MAD-S 1.6, and r²SCAN+rVV10 then chose among several forms. SiMe₃ took the place of H in half of the silanols. The groups are crowded, and this is one of several ways to place them. Its lattice is r²SCAN+rVV10's, from our DFT code. Its free atoms were relaxed in r²SCAN in VASP, to a largest force of 0.04 eV/Å.", "threshold_in_r²SCAN": {"between_eV": [8.652, 9.128], "found": "where the spare energy vanishes, by interpolation", "the_Si_leaves_just_above_it_as": "Si(CH₃)₃", "ratio_to_the_frozen_removal_energy": 1.46}, "the_kicked_atoms": {"about": "In r²SCAN, before the kick. Bonds are judged by distance, up to 1.25 times the covalent radii's sum, but none is counted between a compound's cations, and only one for an H on a non-metal. Bader's charges scatter by about 0.1 e between like atoms.", "kicked_mass_Da": 73.2, "depth_of_the_Si_under_the_highest_atom_Å": 2.25, "bonds_to_the_rest_Å": {"Si–O": [1.66]}, "bonds_within_the_group_Å": {"Si–C": [1.86, 1.86, 1.86], "C–H": [1.09, 1.09, 1.09, 1.09, 1.09, 1.09, 1.1, 1.1, 1.1]}, "Bader_charges_e": {"the_kicked_Si": 2.89, "the_whole_group": 0.87, "mean_of_the_atoms_that_hold_it": {"O": -1.64}}, "the_slab's_gap_on_these_k_points_eV": 6.01}, "frozen_removal_energy": {"about": "The energy to take the kicked atoms far away with every atom frozen, theirs and the slab's, as single points on the r²SCAN structure. The slab and the free atoms are each neutral, and each the lowest that a few starting spins led to. The other methods start from r²SCAN's electronic states, and only rVV10 has long-range dispersion. Nothing relaxes, so it's more than a desorption energy.", "eV": {"r²SCAN": 5.97, "r²SCAN+rVV10": 6.34, "PBEsol": 5.99, "RPBE": 4.99, "HSE06": 5.79}, "the_methods": "agree that it costs energy", "spread_eV": 1.35, "spread_%_of_r²SCAN's": 22.6, "moments_in_r²SCAN_μB": {"free Si(CH₃)₃": 1, "the slab that is left": 1.0}}, "trials_in_r²SCAN": [{"kick_eV": 8.652, "outcome": "Si(CH₃)₃ comes clear, but would fall back", "after_fs": 229, "steps_calculated": 163, "highest_rise_of_the_group's_centre_Å": 4.88, "kinetic_energy_along_the_normal_eV": 0.83, "binding_that_remains_eV": 0.98, "spare_eV": -0.18, "gained_by_changes_of_spin_state_eV": 0.03, "drift_of_the_total_energy_%_of_the_kick": 1.2}, {"kick_eV": 9.128, "outcome": "Si(CH₃)₃ leaves", "after_fs": 163, "steps_calculated": 109, "highest_rise_of_the_group's_centre_Å": 4.29, "kinetic_energy_along_the_normal_eV": 1.41, "binding_that_remains_eV": 0.26, "spare_eV": 1.06, "gained_by_changes_of_spin_state_eV": 0.02, "drift_of_the_total_energy_%_of_the_kick": 2.2}], "the_slowest_flight_that_left": {"about": "In r²SCAN, after the kick of 9.128 eV. The rise, the kinetic energy and the pull are along the normal, for the centre of mass of the kicked atoms with any ligands that hung on them, less any that have broken away. Their moment is that within the PAW spheres, which hold only part of it.", "columns": ["fs", "rise_Å", "kinetic_energy_eV", "the_cell's_potential_energy_eV", "pull_back_eV_per_Å", "moment_μB"], "rows": [[11.8, 0.56, 7.38, 1.51, 4.24, 0.0], [23.8, 1.05, 5.38, 3.11, 3.84, 0.0], [37.3, 1.51, 3.79, 4.58, 2.91, 0.0], [55.3, 2.03, 2.61, 5.53, 1.79, 0.0], [74.8, 2.5, 1.96, 6.1, 0.98, 0.0], [98.8, 3.02, 1.62, 6.3, 0.44, 0.06], [122.8, 3.5, 1.48, 6.39, 0.18, 0.19], [148.3, 4.0, 1.43, 6.31, 0.07, 0.28]], "hardest_pull_eV_per_Å": 4.24, "at_a_rise_of_Å": 0.56, "as_Si(CH₃)₃_comes_clear": {"angle_from_the_normal_deg": 17, "kinetic_energy_of_its_sideways_motion_eV": 0.13, "kinetic_energy_of_its_rotation_and_vibration_eV": 0.34, "kinetic_energy_of_the_slab_eV": 1.31, "largest_move_of_an_atom_of_the_slab_Å": 0.88}}, "tests_of_the_method": {"The frozen removal energy in r²SCAN on a shifted 2×2 mesh": {"eV": 5.97, "difference_eV": 0.0, "difference_%": 0.0}}, "structure": {"about": "In Å, with atoms counted from 0.", "cell": [[12.857, 0.0, 0.0], [-2.052, 12.692, 0.0], [0.0, 0.0, 26.1]], "symbols": ["O", "O", "O", "O", "Si", "Si", "Si", "Si", "O", "O", "O", "O", "Si", "Si", "Si", "Si", "O", "O", "O", "O", "O", "O", "O", "O", "Si", "Si", "Si", "Si", "O", "O", "O", "O", "Si", "Si", "Si", "Si", "O", "O", "O", "O", "O", "O", "O", "O", "O", "O", "O", "O", "O", "O", "O", "O", "Si", "Si", "Si", "Si", "O", "O", "O", "O", "Si", "Si", "Si", "Si", "O", "O", "O", "O", "O", "O", "O", "O", "Si", "Si", "Si", "Si", "O", "O", "O", "O", "Si", "Si", "Si", "Si", "O", "O", "O", "O", "H", "H", "H", "H", "H", "H", "H", "H", "O", "O", "O", "O", "H", "H", "H", "H", "O", "Si", "C", "H", "H", "H", "C", "H", "H", "H", "C", "H", "H", "H", "O", "Si", "C", "H", "H", "H", "C", "H", "H", "H", "C", "H", "H", "H", "O", "Si", "C", "H", "H", "H", "C", "H", "H", "H", "C", "H", "H", "H", "O", "Si", "C", "H", "H", "H", "C", "H", "H", "H", "C", "H", "H", "H"], "positions": [[7.535, 10.621, 3.332], [5.86, 1.102, 3.332], [11.262, 7.448, 3.332], [2.133, 4.275, 3.332], [8.264, 12.061, 3.355], [6.589, 2.542, 3.355], [-0.866, 8.888, 3.355], [2.862, 5.715, 3.355], [9.266, 0.518, 3.774], [5.539, 3.691, 3.774], [10.942, 10.037, 3.774], [1.812, 6.864, 3.774], [3.929, 9.813, 3.843], [2.254, 0.294, 3.843], [7.656, 6.64, 3.843], [11.383, 3.467, 3.843], [5.402, 9.162, 3.898], [1.675, 12.335, 3.898], [9.129, 5.989, 3.898], [0.0, 2.816, 3.898], [4.058, 11.358, 4.29], [2.383, 1.84, 4.29], [7.785, 8.186, 4.29], [11.512, 5.013, 4.29], [6.907, 9.536, 4.345], [5.232, 0.017, 4.345], [10.634, 6.363, 4.345], [1.505, 3.19, 4.345], [9.48, 12.096, 4.414], [7.806, 2.577, 4.414], [0.351, 8.923, 4.414], [4.078, 5.75, 4.414], [9.103, 1.722, 4.841], [5.376, 4.891, 4.851], [10.777, 11.235, 4.859], [1.648, 8.069, 4.844], [2.956, 9.016, 4.861], [-0.775, 12.19, 4.862], [6.68, 5.845, 4.863], [10.409, 2.672, 4.862], [6.918, 10.131, 5.857], [5.268, 0.625, 5.845], [10.663, 6.981, 5.841], [1.503, 3.776, 5.863], [8.898, 1.124, 6.319], [5.184, 4.301, 6.34], [10.587, 10.657, 6.356], [1.441, 7.495, 6.333], [5.871, 8.218, 7.307], [2.117, 11.4, 7.245], [9.609, 5.052, 7.246], [0.484, 1.877, 7.356], [6.507, 9.701, 7.362], [4.837, 0.178, 7.337], [10.245, 6.536, 7.337], [1.119, 3.361, 7.382], [5.409, 10.712, 7.982], [3.737, 1.198, 7.933], [9.136, 7.54, 7.944], [0.033, 4.375, 8.024], [9.595, 1.155, 7.773], [5.857, 4.319, 7.811], [-1.627, 10.663, 7.844], [2.13, 7.53, 7.791], [11.092, 0.571, 7.704], [7.369, 3.768, 7.749], [-0.115, 10.103, 7.788], [3.624, 6.938, 7.712], [2.197, 9.033, 8.389], [-1.566, 12.164, 8.45], [5.899, 5.824, 8.407], [9.673, 2.662, 8.356], [5.094, 7.219, 8.315], [1.381, 10.426, 8.314], [8.867, 4.057, 8.287], [12.546, 0.871, 8.347], [7.78, 9.74, 8.348], [6.108, 0.209, 8.328], [11.528, 6.579, 8.311], [2.42, 3.417, 8.336], [5.315, 12.055, 8.885], [3.639, 2.504, 8.882], [8.999, 8.839, 8.907], [-0.086, 5.734, 8.901], [8.717, 0.238, 8.752], [4.998, 3.373, 8.789], [10.348, 9.724, 8.813], [1.268, 6.603, 8.775], [8.755, 12.333, 2.0], [7.08, 2.814, 2.0], [-0.375, 9.16, 2.0], [3.353, 5.987, 2.0], [3.405, 9.703, 2.474], [1.73, 0.184, 2.474], [7.132, 6.53, 2.474], [10.859, 3.357, 2.474], [5.032, 7.808, 9.825], [1.414, 11.071, 9.802], [8.901, 4.652, 9.794], [12.442, 1.46, 9.854], [4.664, 8.687, 9.975], [1.063, 11.958, 9.944], [8.459, 5.487, 9.989], [12.068, 2.336, 9.998], [5.148, 11.709, 10.447], [5.458, 12.626, 11.813], [7.28, 12.638, 12.204], [9.907, 0.333, 11.358], [9.515, 0.614, 13.054], [7.682, 11.657, 12.463], [7.002, 1.687, 11.445], [7.681, 2.141, 10.716], [5.99, 1.742, 11.037], [7.04, 2.309, 12.346], [4.456, 11.868, 13.183], [4.82, 10.87, 13.437], [4.494, 12.479, 14.091], [3.408, 11.771, 12.889], [-0.292, 5.424, 10.467], [-0.157, 6.426, 11.803], [11.612, 5.673, 13.11], [11.662, 6.233, 14.049], [10.567, 5.636, 12.794], [11.929, 4.646, 13.316], [1.6, 6.523, 12.404], [2.28, 6.826, 11.603], [1.658, 7.288, 13.188], [1.967, 5.587, 12.826], [-0.646, 8.144, 11.293], [0.027, 8.501, 10.506], [11.191, 8.216, 10.915], [-0.548, 8.844, 12.129], [8.722, 8.353, 10.409], [8.104, 8.149, 11.935], [9.368, 8.71, 13.179], [9.679, 9.743, 12.99], [8.918, 8.678, 14.178], [10.263, 8.089, 13.197], [6.553, 9.142, 12.191], [6.611, 9.67, 13.147], [6.389, 9.885, 11.409], [5.676, 8.491, 12.219], [7.654, 6.36, 12.181], [8.483, 5.652, 12.127], [7.203, 6.255, 13.175], [6.881, 6.059, 11.464], [3.391, 2.017, 10.395], [3.183, 2.667, 11.918], [3.771, 1.445, 13.186], [4.853, 1.323, 13.19], [3.473, 1.793, 14.181], [3.317, 0.46, 13.039], [4.203, 4.223, 11.986], [3.877, 4.963, 11.249], [4.161, 4.698, 12.971], [5.25, 3.986, 11.773], [1.369, 2.928, 12.196], [1.187, 3.321, 13.201], [0.927, 3.62, 11.475], [0.842, 1.973, 12.108]], "held_atoms": [0, 1, 2, 3, 4, 5, 6, 7, 8, 9, 10, 11, 12, 13, 14, 15, 16, 17, 18, 19, 20, 21, 22, 23, 24, 25, 26, 27, 28, 29, 30, 31, 88, 89, 90, 91, 92, 93, 94, 95], "kicked_atoms": [133, 134, 135, 136, 137, 138, 139, 140, 141, 142, 143, 144, 145], "direction_of_the_kick": [0, 0, 1], "moves_of_over_0.2_Å_by_the_end_of_the_trial_at_9.128_eV": {"O 77": [-0.12, -0.23, -0.03], "O 78": [0.24, 0.05, -0.22], "O 86": [0.01, 0.21, -0.02], "O 98": [-0.21, -0.03, 0.19], "H 100": [0.41, 0.1, 0.1], "H 102": [-0.24, -0.04, 0.17], "Si 105": [0.05, -0.24, -0.02], "C 106": [0.01, -0.46, 0.06], "H 107": [0.11, -0.25, 0.29], "H 108": [-0.02, -0.84, 0.25], "H 109": [-0.09, -0.53, -0.31], "C 110": [0.17, -0.19, 0.11], "H 111": [0.23, -0.17, 0.19], "H 112": [0.19, -0.09, 0.08], "H 113": [0.16, -0.28, 0.17], "C 114": [0.0, -0.32, -0.11], "H 115": [0.05, -0.31, -0.16], "H 116": [-0.07, -0.38, -0.07], "H 117": [0.02, -0.35, -0.17], "O 118": [-0.24, 0.15, -0.06], "Si 119": [-0.23, 0.0, 0.03], "C 120": [-0.14, -0.19, -0.02], "H 121": [-0.12, -0.31, 0.03], "H 122": [-0.15, -0.19, 0.01], "H 123": [-0.09, -0.19, -0.16], "C 124": [-0.21, 0.0, -0.03], "H 125": [-0.26, 0.2, 0.02], "H 126": [-0.2, -0.17, 0.1], "H 127": [-0.14, -0.04, -0.25], "C 128": [-0.34, 0.02, 0.26], "H 129": [-0.45, 0.13, 0.23], "H 130": [-0.39, 0.0, 0.39], "H 131": [-0.27, -0.06, 0.32], "Si 133": [0.61, 0.14, 5.07], "C 134": [0.91, 0.34, 3.21], "H 135": [0.81, 0.29, 3.82], "H 136": [2.23, -0.27, 2.39], "H 137": [-0.11, 1.09, 2.11], "C 138": [0.72, 0.05, 4.1], "H 139": [0.51, 0.52, 3.58], "H 140": [1.1, -0.54, 3.82], "H 141": [0.66, 0.15, 4.15], "C 142": [0.88, 0.17, 4.29], "H 143": [0.83, 0.19, 4.68], "H 144": [0.36, -0.14, 3.58], "H 145": [1.68, 0.5, 3.9]}}, "run_times": ["r²SCAN relaxation in VASP (160 atoms): 1,295 s on 32 vCPUs (AMD EPYC).", "single point in VASP (r²SCAN), 6 runs (147 to 160 atoms): 108 to 899 s each on 32 vCPUs (AMD EPYC).", "single points of a free atom or molecule in VASP, in several spin states (r²SCAN), 3 runs (13 atoms): 104 to 126 s each on 16 vCPUs (AMD EPYC, Intel Xeon).", "a leg of a r²SCAN trajectory in VASP, 13 runs (160 atoms): 1,063 to 5,476 s each on 32 vCPUs (AMD EPYC, Intel Xeon).", "single points in VASP (r²SCAN, r²SCAN+rVV10, PBEsol, RPBE), 2 runs (147 to 160 atoms): 162 to 984 s each on 32 vCPUs (AMD EPYC).", "single points of a free atom or molecule in VASP, in several spin states (r²SCAN, r²SCAN+rVV10, PBEsol, RPBE) (13 atoms): 170 s on 16 vCPUs (AMD EPYC).", "r²SCAN single point in VASP, with Bader's charges by critic2 (160 atoms): 120 s on 32 vCPUs (AMD EPYC).", "single points in VASP (r²SCAN, HSE06), 2 runs (147 to 160 atoms): 545 to 1,769 s each on 32 vCPUs (AMD EPYC, Intel Xeon).", "single points of a free atom or molecule in VASP, in several spin states (r²SCAN, HSE06) (13 atoms): 157 s on 16 vCPUs (AMD EPYC)."]}